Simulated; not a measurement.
{"formula": "GeAsP", "space_group": "C2", "property": "relaxed structure and formation energy", "method": {"name": "r²SCAN+rVV10", "program": "dft", "known_error": "On layered crystals in our tests, it missed measured formation enthalpies by 0.08 eV per atom and volumes by 1.9% on average. Its competing phases and elements may have used any of our builds. Put on one zero, their energies agreed within 0.13 meV per atom in nine of ten, but about one magnetic run in fifty ended in another state."}, "notes": ["A learned potential took the relaxation's first steps, and DFT finished it. No distortion of lower symmetry was looked for, except any that an order of spins or orbitals brings, so the crystal may be unstable against one.", "The hull is built from a list of measured and predicted phases of these elements, in the same method. Most of those were relaxed by a learned potential and then loosely by DFT, which in a few left the potential's cell as it was.", "Our list of phases has no other structure of this formula, so none was compared.", "The gap in r²SCAN+rVV10 is typically 20 to 30% too narrow, by our tests."], "values": {"formation_energy_eV_per_atom": 0.023, "energy_above_hull_meV_per_atom": 60, "cohesive_energy_eV_per_atom": 3.53, "band_gap_eV": 1.67, "gap_is_direct": false, "least_direct_gap_eV": 1.88, "density_g_per_cm3": 3.89, "volume_Å3_per_atom": 25.4, "magnetic_order": "none", "dimensions_of_bonding": 2, "is_polar": true, "nearest_neighbours_Å": {"Ge–P": 2.33, "As–P": 2.34}, "neighbours": {"Ge": "2 P at 2.33 Å and 2 As at 2.45 Å [GeP₂As₂ tetrahedron, angles 104 to 113°]", "As": "1 P at 2.34 Å and 2 Ge at 2.45 Å", "P": "2 Ge at 2.33 Å and 1 As at 2.34 Å"}, "shortest_distances_of_other_pairs_Å": {"Ge–Ge": 3.54}, "lowest_mixture_of_other_formulas": [{"formula": "GeAs", "space_group": "C2/m", "share_of_atoms": 0.667, "formation_energy_eV_per_atom": -0.056, "structure_is_from": "the Materials Project"}, {"formula": "P", "share_of_atoms": 0.333}], "energy_above_that_mixture_meV_per_atom": 60}, "structure": {"cell": {"a": 12.807, "b": 5.036, "c": 5.041, "beta": 110.36}, "sites": [["Ge", "4c", 0.2499, 0, 0.246], ["As", "4c", 0.1217, 0.6594, 0.2969], ["P", "4c", 0.1329, 0.3314, 0.9783]], "relaxed_in": "r²SCAN+rVV10", "before_relaxation": {"source": "a calculated one from the Alexandria database", "space_group": "C2", "cell": {"a": 13.412, "b": 5.121, "c": 5.121, "beta": 109.98}, "sites": [["Ge", "4c", 0.2497, 0, 0.2456], ["As", "4c", 0.1259, 0.6565, 0.2965], ["P", "4c", 0.1375, 0.3325, 0.9817]]}}, "notes_on_the_results": {"notes": ["The strongest bonds, judged by their lengths, form layers, and the shortest contact between those is As–P at 3.48 Å.", "The formation energy is relative to diamond Ge, grey As and black P (measured enthalpies usually start from red P or else from white P, which lies higher).", "No moments survive from a start with parallel spins.", "The band gap is indirect, from a point near k = (0.42, 0, −0.46) to a point near k = (0.31, 0.23, −0.24). The least direct gap lies at a point near k = (0.4, 0, −0.43). Here k is in the reciprocal axes of the conventional cell."]}, "run_times": {"relaxation_and_ground_state": ["The learned potential PET-MAD, first guess at the structure, which DFT may not use (6 atoms): 13 s on 4 vCPUs (AMD EPYC).", "r²SCAN+rVV10 single point (6 atoms, 60 k-points, spin-polarised): 13 s on 4 vCPUs (AMD EPYC).", "r²SCAN+rVV10 relaxation (6 atoms, 60 k-points, 8 steps): 23 s on 4 vCPUs (AMD EPYC).", "r²SCAN+rVV10 relaxation (6 atoms, 243 k-points, 5 steps): 10 s on 16 vCPUs (AMD EPYC).", "r²SCAN+rVV10 single point with band energies, 3 runs (6 atoms, 60 k-points): from 9 s (bands at 25 k-points) to 18 s (bands at 114 k-points) on 4 vCPUs (AMD EPYC), summing to 41 s.", "Together these used 8.7 vCPU-minutes."]}}